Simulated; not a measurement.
{"formula": "BN", "space_group": "F-43m", "property": "relaxed structure and ground state", "method": {"name": "revPBE+D3", "program": "dft", "in_general": "The crystal is relaxed with density functional theory in a plane-wave PAW code, using revPBE+D3, with spin. That is revPBE, a GGA functional, with the D3(BJ) correction for dispersion forces. DFT starts from a learned potential's guess (PET-MAD or PET-OMat) where that lies near the starting structure, and from the starting structure too where the guess goes far. A few collinear magnetic orders are tried wherever a moment survives, and the relaxation keeps the starting symmetry unless such an order lowers it. All this is at 0 K, for perfectly ordered crystals, without zero-point energy, spin–orbit coupling or a Hubbard U."}, "values": {"volume_Å3_per_atom": 5.84, "density_g_per_cm3": 3.53, "formation_energy_eV_per_atom": -1.24, "band_gap_eV": 4.5, "least_direct_gap_eV": 8.93, "magnetic_order": "none"}, "structure": {"cell": {"a": 3.602}, "sites": [["B", "4a", 0, 0, 0], ["N", "4c", 0.25, 0.25, 0.25]], "relaxed_in": "revPBE+D3", "starting_structure": "a measured one from the Crystallography Open Database", "before_relaxation": {"space_group": "F-43m", "cell": {"a": 3.615}, "sites": [["B", "4a", 0, 0, 0], ["N", "4c", 0.25, 0.25, 0.25]]}}, "measured": ["Measured at an unlisted temperature: a = 3.615 Å (Wyckoff, Crystal Structures, volume 1, 1963; COD 9008834). That crystal was made under high pressure. The relaxed volume is 1.1% smaller."], "notes_on_the_results": {"notes": ["Relaxed BN: space group F-43m, 2 atoms in the primitive cell, 5.84 Å³ per atom, 3.53 g/cm³", "Neighbours: B has 4 N at 1.56 Å. N has 4 B at 1.56 Å.", "Formation energy: −1.240 eV per atom, from α-rhombohedral B (space group R-3m) and N₂ molecules.", "Magnetism: no moments survive from a start with parallel spins.", "Band gap (revPBE+D3): 4.50 eV, indirect, from Γ to X. The least direct gap is 8.93 eV, at Γ."]}, "run_times": {"this_calculation": ["revPBE+D3 single point, 2 runs (2 atoms): 2 s (15×15×15 k-mesh) and 4 s (9×9×9 k-mesh, spin-polarised) on 4 vCPUs (Intel Xeon).", "revPBE+D3 relaxation (2 atoms, 9×9×9 k-mesh, 4 steps): 5 s on 4 vCPUs (Intel Xeon).", "revPBE+D3 single point with band energies, 2 runs (2 atoms, 9×9×9 k-mesh): 1 s (bands at 146 k-points) and 2 s (bands at 5 k-points) on 4 vCPUs (Intel Xeon).", "s-dftd3, D3 dispersion energies at several volumes (2 atoms): 1 s on 4 vCPUs (AMD EPYC).", "Together these used 60 vCPU-seconds."]}}